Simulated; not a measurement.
{"formula": "ScGaO3", "space_group": "P6_3/mmc", "property": "Seebeck coefficient against doping and temperature", "of": {"carriers": "holes"}, "method": {"name": "Boltzmann equation at a constant relaxation time, on r²SCAN's bands with spin–orbit coupling", "program": "The DFT code and BoltzTraP2 26.3.1", "known_error": "In our only tests with gaps over 1 eV in r²SCAN, on three oxides and TiCoSb, whose gaps reach 2.2 eV, it fell short of all 14 measured coefficients, typically by a third. Our checks add no k-points between the lines that a note describes, so a value can occasionally be off by several times what they show, above all where many bands cross near an edge, as in a supercell."}, "notes": ["Each mass is that of one parabolic band with as many holes and the same conductivity or Seebeck coefficient.", "The values without an axis are for grains of all orientations side by side.", "While one sign of carrier conducts, the coefficient depends on how the relaxation time changes with energy, and not on its length. The second set of values has scattering in proportion to the density of states, which in doped crystals missed measurements by more, nearly always falling short, and sometimes had the wrong sign.", "Doping only moves the Fermi level in the static crystal's bands, which is crude at 10²¹ per cm³. Phonon drag and polarons are left out, and whether the crystal can be so doped or so heated isn't calculated.", "The remaining notes are on the crystal's structure and ground state.", "The gap in r²SCAN is typically 20 to 30% too narrow, by our tests."], "caution": "The crystal's structure or ground state is in some doubt; see the notes after the results.", "values": {"net_doping_per_cm3": [1e+18, 1e+19, 1e+20, 1e+21], "seebeck_coefficient_microvolt_per_K": {"300 K": [574, 376, 191, 75], "600 K": [708, 510, 318, 173], "900 K": [813, 615, 420, 245]}, "seebeck_coefficient_with_scattering_by_density_of_states_microvolt_per_K": {"300 K": [515, 318, 136, null], "600 K": [613, 415, 221, 55], "900 K": [689, 491, 295, 114]}, "seebeck_coefficient_by_axis_microvolt_per_K": {"a": {"300 K": [575, 378, 193, 73], "600 K": [699, 502, 309, 155], "900 K": [792, 594, 398, 221]}, "c": {"300 K": [571, 374, 189, null], "600 K": [720, 523, 333, null], "900 K": [null, null, null, null]}}, "conductivity_over_relaxation_time_1e18_per_ohm_m_s": {"300 K": [0.022, 0.22, 2.1, 17], "600 K": [0.017, 0.17, 1.7, 14], "900 K": [0.012, 0.12, 1.2, 11]}, "conductivity_over_relaxation_time_by_axis_1e18_per_ohm_m_s": {"a": {"300 K": [0.021, 0.2, 2.0, 16], "600 K": [0.016, 0.16, 1.5, 12], "900 K": [0.011, 0.11, 1.0, 9.0]}, "c": {"300 K": [0.026, 0.26, 2.5, null], "600 K": [0.02, 0.2, 2.0, null], "900 K": [null, null, null, null]}}, "fermi_level_below_the_valence_band_top_eV": {"300 K": [-0.11, -0.05, 0.02, 0.16], "600 K": [-0.28, -0.16, -0.04, 0.11], "900 K": [-0.51, -0.33, -0.15, 0.04]}, "conductivity_mass_in_electron_masses": {"300 K": [1.3, 1.3, 1.3, 1.7], "600 K": [1.6, 1.6, 1.7, 2.1], "900 K": [2.3, 2.3, 2.3, 2.6]}, "seebeck_mass_in_electron_masses": {"300 K": [1.9, 1.9, 1.9, 2.6], "600 K": [2.6, 2.6, 2.7, 3.8], "900 K": [4.0, 4.0, 4.0, 4.7]}, "highest_power_factor_over_relaxation_time_1e10_W_per_m_K2_s": {"300 K": 9.6, "600 K": 41, "900 K": 66}, "doping_at_that_power_factor_per_cm3": {"300 K": 1e+21, "600 K": 1e+21, "900 K": 1e+21}, "seebeck_coefficient_at_that_power_factor_microvolt_per_K": {"300 K": 75, "600 K": 173, "900 K": 245}, "with_a_coefficient_of_at_least_100_microvolt_per_K": {"highest_power_factor_over_relaxation_time_1e10_W_per_m_K2_s": {"300 K": null}, "doping_at_that_power_factor_per_cm3": {"300 K": null}, "seebeck_coefficient_at_that_power_factor_microvolt_per_K": {"300 K": null}}, "gap_of_these_bands_eV": 3.55}, "structure": {"cell": {"a": 3.286, "c": 11.755}, "sites": [["Sc", "2a", 0, 0, 0], ["Ga", "2c", "1/3", "2/3", 0.25], ["O", "2b", 0, 0, 0.25], ["O", "4f", "1/3", "2/3", 0.0841]], "relaxed_in": "r²SCAN", "starting_structure": "a calculated one from the Alexandria database"}, "ground_state": {"method": "r²SCAN", "program": "dft", "energy_above_hull_meV_per_atom": 14, "magnetic_order": "none"}, "notes_on_the_results": {"notes": ["The bands have a gap of 3.55 eV, against a gap of 3.55 eV without spin–orbit coupling.", "Within 0.3 eV of their top, the valence bands have maxima at K (2 valleys), at Γ (one valley, 0.15 eV lower) and at a point near k = (0.08, 0.06, 0.5) (one valley, 0.27 eV lower). Here k is in the reciprocal axes of the conventional cell. Valleys with a barrier of under 15 meV between them count as one. Where two bands cross, the interpolation can make the crossing look like a valley.", "The sums count the calculated bands' states within 1.2 eV of the band edges, with BoltzTraP2's limit on the Fermi function's argument (fd._FD_XMAX) set to 60. For the second set, our script finds the mean squared velocity at each energy in bins of 0.005 meV, on up to eight randomly shifted k-meshes.", "BoltzTraP2 interpolated the bands from 198 k-points that symmetry leaves distinct, and misses further points near the edges by about 2 meV. The crystal's lattice planes lie up to 11.8 Å apart, so each k-point near a band edge was put on a line of 16 across the zone, at right angles to those planes. As a check, the sums were repeated with lines of half as many, and with a Fourier series that is smoother from one line to the next, each time with other random shifts. That changes the given tables of Seebeck coefficients and conductivities by 5% or less, with a coefficient's size taken as at least 86 μV/K and at most 500. Any that it changes by over 5%, or doesn't give, is null, as is an axis's coefficient wherever its conductivity is. So is any mass or power factor that rests on one, or itself changes by over 10%, or whose best doping isn't settled.", "The highest power factor is sought among the dopings of 10¹⁷ to 10²¹ per cm³ that give the coefficient the carriers' own sign, and leave the Fermi level within 0.5 eV of the gap. At 300, 600 and 900 K it is still rising at one of those limits. At 300 K its coefficient is under 100 μV/K in size, so the carriers' own conduction of heat would leave a poor thermoelectric.", "The remaining notes are on the crystal's structure and ground state.", "The crystal lies 14 meV per atom above another structure of this formula, one from the Materials Project in space group P6_3cm."]}, "run_times": {"this_property": ["r²SCAN+SOC single point with band energies, 2 runs (10 atoms, 98 k-points): 9 s (bands at 48 k-points) and 10 s (bands at 62 k-points) on 16 vCPUs (AMD EPYC).", "r²SCAN+SOC single point with band energies (10 atoms, 98 k-points, bands at 130 k-points): 67 s on 4 vCPUs (Intel Xeon).", "BoltzTraP2, band interpolation and Boltzmann transport, 3 runs (10 atoms, 8 bands): from 23 s (110 irreducible k-points) to 28 s (198 irreducible k-points) on 4 vCPUs (Intel Xeon), summing to 78 s.", "BoltzTraP2, band interpolation and search for valleys (10 atoms, 8 bands, 74 irreducible k-points): 3 s on 4 vCPUs (AMD EPYC).", "Together these used 15 vCPU-minutes."]}}